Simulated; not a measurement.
{"formula": "Zn2SeS", "space_group": "P-4m2", "property": "point defect", "of": {"defect": "Ce on Zn's site"}, "method": {"name": "HSE06 supercell at one k-point, with the atoms held where r²SCAN left them after a search in PBEsol, and corrected for its size", "program": "VASP 6.6.1, with our DFT code for the band gap and the permittivities, and pydefect 0.10.1 for the correction", "known_error": "Levels of a 4f shell weren't checked against measurement, but in r²SCAN Eu's lay 1.1 and 2.9 eV nearer the valence band, in two crystals, than an empirical model of spectra puts them."}, "notes": ["VASP then ran HSE06 on four of the defect's structures and on the perfect cell, with the atoms held. Those are the states that were stable in r²SCAN or might become so, with any other spin that lay lowest in PBEsol but that neither of the two could hold, and the hybrid hasn't tested any other charge. The valence-band top is the perfect cell's highest level, moved by r²SCAN's step from its k-point to the true top, and the gap of 2.8 eV is HSE06's by our DFT code.", "Where Ce has a partly filled d or f shell, its levels are less sure, since its structures and spins come from semilocal functionals, and a hybrid too can misplace such a shell. Spin–orbit coupling is left out, though it is strong in the f shell of Ce.", "Only the nearest neighbours are listed, so longer bonds may be left out.", "The remaining notes are on the crystal's structure and ground state.", "The gap in r²SCAN is typically 20 to 30% too narrow, by our tests."], "caution": "Some of these results are doubtful; see the notes after them.", "structure": {"cell": {"a": 3.909, "c": 5.527}, "sites": [["Zn", "2g", 0, 0.5, 0.2629], ["Se", "1a", 0, 0, 0], ["S", "1c", 0.5, 0.5, 0.5]], "relaxed_in": "r²SCAN", "starting_structure": "a calculated one from the Materials Project"}, "values": {"host_band_gap_eV": 2.76, "stable_charges": [1, 0], "further_charges_may_be_stable": true, "transition_levels": [{"charges": "+1/0", "above_valence_band_eV": null, "below_conduction_band_eV": null}]}, "ground_state": {"method": "r²SCAN", "program": "our DFT code", "energy_above_hull_meV_per_atom": 10, "magnetic_order": "none"}, "notes_on_the_results": {"notes": ["Charges from +2 to −2 were calculated, in a supercell of 48 atoms whose images lie 10.3 Å apart. There, at one mean-value k-point, away from Γ, VASP relaxed 25 defect structures with PBEsol, and then, with r²SCAN, the best at each charge that the defect held. A relaxation stops, often at its first step in the second functional, once it is predicted to gain under 4 meV more in the first or 8 meV in the second, and that gain is counted. One that runs out of steps may have up to 50 meV left. The size correction (after Kumagai and Oba) uses a static permittivity of 9.0.", "As the Fermi level rises through the gap, the defect's charge goes from +1 to 0. (+1/0) isn't settled: at a charge of 0, a further electron may well be held like the one before it, but this method can't show by how much. It isn't known whether the defect can turn negative.", "Counting from the valence-band top, the study from r²SCAN's energies, in the same gap, has (+2/+1) at 0.00 eV; (+1/0) at 2.58 eV.", "At a charge of +1, with one unpaired electron and 97% of the atoms' spin on one Ce, it has 2 S at 2.68 Å and 2 Se at 2.79 Å, where Zn had 2 S at 2.35 Å and 2 Se at 2.44 Å.", "These further numbers aren't settled. By HSE06's own states, at +2, +1, 0 and −1, (+1/0) lies 0.02 eV inside the conduction band.", "HSE06 often makes so wide a gap too narrow, by a few tenths of an eV or, in the widest, by over 2 eV, so levels may lie further from one edge or both than is given, and one just inside the true gap may be missed."]}, "run_times": {"this_property": ["Our DFT code, r²SCAN single point (4 atoms, 96 k-points): 10 s on 4 vCPUs (AMD EPYC 7R43).", "Our DFT code, HSE06 single point (4 atoms, 108 k-points): 9 s on 16 vCPUs (Intel Xeon).", "Our DFT code, r²SCAN single point with band energies (4 atoms, 216 k-points, bands at 4 k-points): 4 s on 4 vCPUs (AMD EPYC 9R45).", "Our DFT code, r²SCAN DFPT Γ-point phonons, permittivity and Born charges with their ground state (4 atoms, 245 k-points, further k-points of its own for the field's response): 20 s on 4 vCPUs (AMD EPYC 9R45).", "pydefect, finite-size charge corrections, 25 runs: 2 to 3 s each on 4 vCPUs, summing to 52 s.", "Its runs, timed or not, include those on the perfect crystal, and the semilocal search for the defect's structures."]}}